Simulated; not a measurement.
{"formula": "Co2Ni3Rh", "space_group": "C2/m", "property": "magnetic ground state among collinear orders", "method": {"name": "r²SCAN", "program": "dft", "known_error": "On metals of V to Ni other than oxides and halides in our tests, it told rightly whether a magnet has a net moment or is an antiferromagnet in 82 of 96, made strong magnets' net moments 14% too large on average, and gave moments to 13 of 22 that have no magnetic order. Its competing phases and elements may have used any of our builds. Put on one zero, their energies agreed within 0.13 meV per atom in nine of ten, but about one magnetic run in fifty ended in another state."}, "notes": ["The moments are spins alone, and a site's is that within a sphere whose radius is about 0.4 of its atom's shortest bond.", "A label such as Co1 counts that element's sites, in the structure's order.", "Moments that are too large can reverse the polarisation's sign, as they do in iron.", "r²SCAN puts the magnetic metals Cr, Fe and Co too low in energy beside many of their compounds, so one that has been made can seem unstable, most of all where that element is among its competing phases.", "In our tests r²SCAN made most magnetic metals' net moments too large, a few by over half. A weak moment can be several times too large, and even a large one may not be real."], "caution": "Some of these results are doubtful; see the notes after them.", "structure": {"cell": {"a": 15.323, "b": 2.556, "c": 8.177, "beta": 122.35}, "sites": [["Co", "4i", 0.0618, 0, 0.1942], ["Co", "4i", 0.2726, 0, 0.6438], ["Ni", "4i", 0.0552, 0, 0.6754], ["Ni", "4i", 0.2805, 0, 0.1594], ["Ni", "4i", 0.3902, 0, 0.5158], ["Rh", "4i", 0.3909, 0, 0.0134]], "relaxed_in": "r²SCAN", "starting_structure": "a calculated one from the Alexandria database"}, "values": {"magnetic_order": "ferromagnetic", "kind_of_order_is_decided_in_this_method": true, "net_moment_μB_per_formula_unit": 7.04, "magnetisation_T": 1.21, "site_moments_μB": {"Co1": 2.06, "Co2": 2.04, "Ni1": 0.83, "Ni2": 0.87, "Ni3": 0.86, "Rh": 0.88}, "spin_polarisation_at_fermi_level_percent": -69, "list_of_orders": [{"order": "parallel spins", "energy_meV_per_magnetic_atom": 0}, {"order": "spins opposed in none of the Co2–Co2 pairs at 2.43 Å, all of the Ni1–Ni1 pairs at 2.43 Å, none of the Co1–Ni3 pairs at 2.44 Å, none of the Co2–Ni3 pairs at 2.47 Å and all of the Ni2–Ni2 pairs at 2.59 Å (0.4 to 0.8 μB on Ni)", "energy_meV_per_magnetic_atom": 48}, {"order": "spins opposed in none of the Co2–Co2 pairs at 2.43 Å, none of the Ni1–Ni1 pairs at 2.43 Å, none of the Co1–Ni3 pairs at 2.44 Å, none of the Co2–Ni3 pairs at 2.47 Å and all of the Ni2–Ni2 pairs at 2.59 Å (0.1 μB on Rh)", "energy_meV_per_magnetic_atom": 54}, {"order": "spins opposed in all of the Co2–Co2 pairs at 2.43 Å, all of the Ni1–Ni1 pairs at 2.43 Å, none of the Co1–Ni3 pairs at 2.44 Å, all of the Co2–Ni3 pairs at 2.47 Å and all of the Ni2–Ni2 pairs at 2.59 Å (0.6 μB on Ni and 0.2 μB on Rh)", "energy_meV_per_magnetic_atom": 132}]}, "ground_state": {"method": "r²SCAN", "program": "dft", "energy_above_hull_meV_per_atom": 40}, "notes_on_the_results": {"notes": ["By their coarse meshes of k-points, the list's energies can be several meV off.", "The polarisation is averaged over about 0.1 eV, and is negative since it favours the minority spin.", "This is the lowest state found from 48 collinear starts. The list's distances and energies, per Co or Ni atom, are from rougher runs with fewer k-points, on the structure relaxed from parallel spins. With the two compared states relaxed and with the full k-points, the best other state lies 47 meV per Co or Ni atom higher. The list leaves out further states, from +60 up.", "The ground state leaves out spin–orbit coupling, which is strong on Rh, and can change or remove the moments, and with them the order and any gap."]}}